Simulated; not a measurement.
{"formula": "IrSbSe", "space_group": "P2_1/c", "property": "band gap", "method": {"name": "HSE06, without phonons or spin–orbit coupling, but for the values that name the coupling", "program": "dft", "known_error": "In our tests on nine compounds of Pd, Pt or Ir without moments, none an oxide, fluoride or chloride, HSE06 missed the measured gap by 0.3 eV on average, either way."}, "notes": ["In our tests on eight semiconductors of Ru or Ir, HSE06's gaps were 0.3 eV wider than measured on average, and r²SCAN's were the nearer in six.", "HSE06's band edges were sought on its k-mesh, at points where the ground state's bands lie at or near their edges, and where its own levels pointed to a narrower gap. So a place that symmetry doesn't fix is usually taken from those bands, and is only rough.", "The change that spin–orbit coupling makes to the gap is from HSE06 made self-consistent with it.", "Coordinates of k are in the reciprocal axes of the conventional cell."], "caution": "The crystal's structure or ground state is in some doubt; see the notes after the results.", "values": {"band_gap_eV": 0.88, "gap_type": "indirect", "valence_top_at": "near k = (0.36, 0, −0.37)", "conduction_bottom_at": "zone-boundary point k = (0.5, 0.5, −0.5)", "least_direct_gap_eV": 1.44, "least_direct_gap_at": "zone-boundary point k = (0.5, 0.5, −0.5)", "band_gap_with_spin_orbit_eV": 0.86, "least_direct_gap_with_spin_orbit_eV": 1.32}, "structure": {"cell": {"a": 6.442, "b": 6.227, "c": 6.439, "beta": 104.08}, "sites": [["Ir", "4e", 0.2437, 0.0035, 0.2463], ["Sb", "4e", 0.357, 0.6278, 0.1413], ["Se", "4e", 0.1437, 0.1264, 0.8529]], "relaxed_in": "r²SCAN", "starting_structure": "a calculated one from the Alexandria database"}, "ground_state": {"method": "r²SCAN", "program": "dft", "energy_above_hull_meV_per_atom": 21, "band_gap_eV": 0.45, "band_gap_with_spin_orbit_eV": 0.44, "magnetic_order": "none"}, "notes_on_the_results": {"notes": ["The remaining notes are on the crystal's structure and ground state.", "The crystal lies 21 meV per atom above another structure of this formula, one built by analogy with a form of IrSbS, in space group Pca2_1.", "Another structure of this formula, one from the Materials Project in space group P2_13, lies 19 meV per atom below the crystal."]}, "run_times": {"this_property": ["HSE06 single point with band energies, 2 runs (12 atoms): 15 s (20 k-points, bands at 2 k-points) and 35 s (72 k-points, bands at 4 k-points) on 16 vCPUs (AMD EPYC).", "HSE06 single point (12 atoms, 72 k-points): 31 s on 16 vCPUs (AMD EPYC).", "HSE06+SOC single point with band energies (12 atoms, 20 k-points, bands at 2 k-points): 46 s on 32 vCPUs (AMD EPYC).", "Together these used 46 vCPU-minutes."]}}